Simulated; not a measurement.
{"material": "Ga(010) on ZnF₂(100) (rutile structure)", "family": "metal films on oxides and halides", "design": {"metal": "Ga(010)", "substrate": "ZnF2(100)"}, "interface": "Ga(010) on ZnF₂(100) (rutile structure)", "metal_structure": "α-gallium", "model": "A clean film on a clean face, at 0 K. It is strained to a common cell with at least six of its atoms to a layer, and never to a smaller one or a multiple of that, even where the two lattices match, so it usually meets the face at many different sites. The work of adhesion is the work to part them, or twice the metal's surface energy if that is less. The contact angle follows from it by the Young–Dupré equation.", "method": "r²SCAN+rVV10 with PAW at 450 eV, in the DFT code. The learned potential PET-MAD searched for the face's reconstruction and the film's placing, and DFT relaxed the lowest that it found, with the ceramic's lower half held and the film's outer layers rigid. There is no dipole correction. Each material's crystal and surface energy, and an insulator's band edges, were calculated once beforehand, and aren't among this design's timed runs.", "check_against_measurements": {"summary": "The work of adhesion was compared with published wetting, mostly read at second hand (Harding 1970, Ogino 1973, Li 1992, Gladkikh 2015, and others). Nearly all is of liquid drops, whose works were divided by 0.78, the median ratio of the liquids' measured tensions to the calculated surface energies. On 46 pairs, changes were 0.73 J/m² off, against 0.84 for predicting none, but changes of substrate alone were no better than predicting none, and Fe, Co and Ni on silica came out about 1 J/m² too low. So the least change is supported only for a change of metal. A single contact angle, fitted to all pairs, does better, at 0.60. Pairs that reacted in the laboratory were left out, though some are allowed here, such as Ti on MgO. The angle was not scored, and the height and the barrier are unchecked. Three pairs that were found later, on Y₂O₃ and BaTiO₃, were missed by 0.4 to 0.6 J/m², and leave those figures nearly as they are. Only 16 of the listed crystals were compared, so the rest are unchecked, as are films of Sb, Bi and compounds.", "properties": {"work of adhesion": {"bar": "missed, with an error in a change of 0.73 J/m² where at most 0.45 was allowed, and 73% of signs right where 80% were needed", "least_change_taken_as_resolved": "0.8 J/m²"}}, "failed": {"a work of adhesion's change between two substrates": "an error in a change of 0.68 J/m², against a bar of 0.45 and 0.60 for predicting no change"}}, "warnings": ["A barrier below about 1 eV may be no barrier at all, since r²SCAN's Fermi level stops near its own conduction edge, which lies up to 0.8 eV below HSE06's."], "caution": "Some of these results are doubtful; see the notes after them.", "work_of_adhesion_J_per_m2": 0.98, "work_to_part_J_per_m2": 0.98, "work_to_part_before_sides_relax_J_per_m2": 3.31, "work_to_part_by_PET_MAD_J_per_m2": 0.88, "given_back_as_sides_relax_J_per_m2": {"film": 0.14, "ceramic": 2.19}, "contact_angle_degrees": 105, "metal_surface_energy_J_per_m2": 1.32, "ceramic_surface_energy_mean_of_both_faces_J_per_m2": 0.8, "first_layer_above_highest_ceramic_atom_angstrom": 1.57, "first_layer_to_nearest_ceramic_atom": {"Ga–F": {"least_angstrom": 1.91, "mean_angstrom": 2.49, "film_atoms": 6, "film_atoms_near_the_least": 4, "near_means_within_angstrom": 0.35}, "Ga–Zn": {"least_angstrom": 2.4, "mean_angstrom": 3.12, "film_atoms": 6, "film_atoms_near_the_least": 2, "near_means_within_angstrom": 0.35}}, "in_the_top_angstrom_of_a_cell_of_the_bare_face": "1 F and 1 Zn", "area_angstrom2": 58.4, "film_principal_strains": [-0.0107, -0.0175], "angle_as_laid_between_film_shortest_in_plane_bond_and_face_shortest_repeat_degrees": 11.6, "k_mesh": [4, 3, 1], "electron_barrier_with_HSE06_edges_eV": 0.83, "ceramic_HSE06_gap_on_its_mesh_eV": 6.19, "barrier_range_over_the_middle_atoms_eV": 0.23, "barrier_definition": "The bulk's HSE06 conduction edge, lined up on the electrostatic potential at the slab's middle atoms, less the slab's r²SCAN+rVV10 Fermi level. The range is the span of those atoms' line-ups. That span is between single sites of a thin, relaxed slab, and isn't the mean's error. In 173 test designs the innermost atoms alone moved the mean by at most about 0.25 eV.", "bulk_HSE06_and_r2SCAN_edges_seconds_on_16_CPUs": 20, "crystals": ["ZnF₂ is indexed in P42/mnm, with a = 4.683 Å, c = 3.118 Å, as DFT relaxed it. It started from the Crystallography Open Database's entry 2103615, which PET-MAD relaxed first.", "Ga is indexed in Cmce, with a = 4.461 Å, b = 7.564 Å, c = 4.491 Å, as DFT relaxed it."], "structure_relaxed_by_PET_MAD": {"cell_angstrom": [[0.0, -6.237, 0.0], [9.366, -3.118, 0.0], [0.0, 0.0, 30.82]], "elements": ["F", "F", "F", "F", "Zn", "Zn", "Zn", "Zn", "F", "F", "F", "F", "F", "F", "F", "F", "Zn", "Zn", "Zn", "Zn", "F", "F", "F", "F", "F", "F", "F", "F", "Zn", "Zn", "Zn", "Zn", "F", "F", "F", "F", "F", "F", "F", "F", "Zn", "Zn", "Zn", "Zn", "F", "F", "F", "F", "Ga", "Ga", "Ga", "Ga", "Ga", "Ga", "Ga", "Ga", "Ga", "Ga", "Ga", "Ga", "Ga", "Ga", "Ga", "Ga", "Ga", "Ga", "Ga", "Ga", "Ga", "Ga", "Ga", "Ga", "Ga", "Ga", "Ga", "Ga", "Ga", "Ga", "Ga", "Ga", "Ga", "Ga", "Ga", "Ga"], "positions_angstrom": [[1.719, -6.24, 5.5], [1.719, -3.122, 5.5], [6.402, -6.24, 5.5], [6.402, -3.122, 5.5], [2.293, -4.681, 6.48], [2.293, -1.563, 6.48], [6.976, -4.681, 6.48], [6.976, -7.799, 6.48], [3.378, -6.238, 7.346], [3.378, -3.12, 7.346], [8.061, -6.238, 7.346], [8.061, -3.12, 7.346], [0.972, -4.678, 7.964], [0.972, -1.56, 7.964], [5.655, -4.678, 7.964], [5.655, -7.797, 7.964], [4.681, -6.237, 8.852], [4.681, -3.119, 8.852], [9.364, -6.237, 8.852], [9.364, -3.119, 8.852], [3.76, -4.678, 9.776], [3.76, -1.559, 9.776], [8.442, -4.678, 9.776], [8.442, -7.796, 9.776], [1.365, -6.237, 10.36], [1.364, -3.13, 10.361], [6.104, -6.232, 10.319], [6.1, -3.116, 10.332], [2.333, -4.673, 11.179], [2.326, -1.552, 11.167], [7.038, -4.678, 11.176], [7.04, -7.795, 11.171], [3.206, -6.21, 12.184], [3.209, -3.088, 12.171], [7.931, -6.247, 12.237], [7.927, -3.127, 12.266], [0.911, -4.76, 12.738], [0.912, -1.646, 12.703], [5.539, -4.653, 12.559], [5.541, -7.744, 12.552], [4.703, -6.153, 13.492], [4.718, -3.026, 13.445], [9.371, -6.316, 13.593], [9.376, -3.207, 13.614], [3.681, -4.355, 14.571], [3.683, -1.227, 14.626], [6.219, -3.236, 14.745], [6.202, -6.348, 14.795], [12.886, -13.425, 16.539], [9.694, -9.973, 15.972], [16.069, -16.295, 16.515], [15.486, -12.712, 16.628], [12.274, -16.051, 16.358], [9.259, -12.748, 16.008], [11.046, -11.698, 17.668], [8.277, -8.552, 17.75], [14.522, -14.873, 17.842], [13.833, -11.17, 17.776], [10.748, -14.266, 17.692], [17.312, -14.263, 17.678], [14.436, -11.634, 20.113], [11.314, -14.753, 20.113], [8.192, -11.634, 20.113], [13.905, -14.223, 20.113], [10.783, -11.104, 20.113], [17.027, -17.341, 20.113], [12.875, -10.075, 21.538], [9.753, -13.194, 21.538], [15.997, -13.194, 21.538], [12.344, -12.663, 21.538], [9.222, -9.545, 21.538], [15.466, -15.782, 21.538], [12.875, -13.194, 23.895], [9.753, -10.075, 23.895], [15.997, -16.312, 23.895], [15.466, -12.664, 23.895], [12.344, -15.782, 23.895], [9.222, -12.664, 23.895], [11.314, -11.634, 25.32], [8.192, -8.516, 25.32], [14.436, -14.753, 25.32], [13.905, -11.104, 25.32], [10.783, -14.223, 25.32], [17.027, -14.223, 25.32]]}, "structure_relaxed_by_DFT": {"cell_angstrom": [[0.0, -6.237, 0.0], [9.366, -3.118, 0.0], [0.0, 0.0, 30.82]], "elements": ["F", "F", "F", "F", "Zn", "Zn", "Zn", "Zn", "F", "F", "F", "F", "F", "F", "F", "F", "Zn", "Zn", "Zn", "Zn", "F", "F", "F", "F", "F", "F", "F", "F", "Zn", "Zn", "Zn", "Zn", "F", "F", "F", "F", "F", "F", "F", "F", "Zn", "Zn", "Zn", "Zn", "F", "F", "F", "F", "Ga", "Ga", "Ga", "Ga", "Ga", "Ga", "Ga", "Ga", "Ga", "Ga", "Ga", "Ga", "Ga", "Ga", "Ga", "Ga", "Ga", "Ga", "Ga", "Ga", "Ga", "Ga", "Ga", "Ga", "Ga", "Ga", "Ga", "Ga", "Ga", "Ga", "Ga", "Ga", "Ga", "Ga", "Ga", "Ga"], "positions_angstrom": [[1.719, -6.24, 5.5], [1.719, -3.122, 5.5], [6.402, -6.24, 5.5], [6.402, -3.122, 5.5], [2.293, -4.681, 6.48], [2.293, -1.563, 6.48], [6.976, -4.681, 6.48], [6.976, -7.799, 6.48], [3.378, -6.238, 7.346], [3.378, -3.12, 7.346], [8.061, -6.238, 7.346], [8.061, -3.12, 7.346], [0.972, -4.678, 7.964], [0.972, -1.56, 7.964], [5.655, -4.678, 7.964], [5.655, -7.797, 7.964], [4.681, -6.237, 8.852], [4.681, -3.119, 8.852], [9.364, -6.237, 8.852], [9.364, -3.119, 8.852], [3.76, -4.678, 9.776], [3.76, -1.559, 9.776], [8.442, -4.678, 9.776], [8.442, -7.796, 9.776], [1.402, -6.239, 10.276], [1.407, -3.127, 10.266], [6.142, -6.227, 10.244], [6.143, -3.115, 10.249], [2.316, -4.669, 11.194], [2.312, -1.552, 11.191], [7.034, -4.675, 11.206], [7.042, -7.795, 11.193], [3.189, -6.215, 12.143], [3.203, -3.098, 12.118], [7.922, -6.241, 12.197], [7.935, -3.121, 12.213], [0.858, -4.743, 12.62], [0.85, -1.656, 12.59], [5.493, -4.638, 12.478], [5.512, -7.748, 12.456], [4.696, -6.156, 13.47], [4.685, -3.002, 13.465], [9.364, -6.313, 13.616], [9.388, -3.194, 13.613], [3.702, -4.469, 14.459], [3.742, -1.421, 14.437], [6.242, -3.247, 14.672], [6.204, -6.349, 14.717], [12.873, -13.473, 16.494], [9.731, -9.997, 15.93], [16.074, -16.333, 16.447], [15.446, -12.749, 16.566], [12.259, -16.074, 16.255], [9.227, -12.771, 16.006], [11.069, -11.714, 17.631], [8.261, -8.619, 17.708], [14.511, -14.92, 17.793], [13.814, -11.182, 17.702], [10.716, -14.255, 17.661], [17.272, -14.283, 17.63], [14.424, -11.632, 20.076], [11.302, -14.75, 20.076], [8.18, -11.632, 20.076], [13.893, -14.22, 20.076], [10.772, -11.102, 20.076], [17.015, -17.338, 20.076], [12.863, -10.073, 21.501], [9.741, -13.191, 21.501], [15.985, -13.191, 21.501], [12.332, -12.661, 21.501], [9.21, -9.542, 21.501], [15.454, -15.779, 21.501], [12.863, -13.191, 23.858], [9.741, -10.073, 23.858], [15.985, -16.31, 23.858], [15.454, -12.661, 23.858], [12.332, -15.779, 23.858], [9.21, -12.661, 23.858], [11.302, -11.632, 25.282], [8.18, -8.514, 25.282], [14.424, -14.75, 25.282], [13.893, -11.102, 25.282], [10.772, -14.22, 25.282], [17.015, -14.22, 25.282]]}, "notes_on_the_results": {"warnings": ["Relaxed from where they part, the two sides would give 1.28 J/m². The work to part is less, since a side lies lower when it's relaxed as it was first made.", "Ga(010) is a costly face of α-Ga (1.32 J/m², against 0.75 for (100) by the same method), so it overstates how strongly gallium can hold."]}, "run_times": ["search of a film's placings with PET-MAD (84 atoms): 61 s on 16 vCPUs (Intel Xeon).", "r²SCAN+rVV10 relaxation of a slab, 6 runs (36 to 84 atoms): 32 to 1,740 s each on 16 vCPUs (AMD EPYC, Intel Xeon).", "r²SCAN+rVV10 levels of a slab (84 atoms): 100 s on 16 vCPUs (Intel Xeon)."]}